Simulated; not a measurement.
{"formula": "Hf6NiSb2", "space_group": "P-62m", "property": "orbital make-up of the electronic states", "method": {"name": "r²SCAN, with Löwdin's projections of the states", "program": "our DFT code", "known_error": "In our tests on 61 crystals, our DFT code and VASP agreed within 0.05 eV on a centre and 1 point on a share nine times in ten, but another choice of orbitals often changes a share by 10 to 60% of itself, and typically moves a centre by 0.1 eV, or by 0.3 for an early metal's d and 0.7 for a metal's p."}, "notes": ["Our DFT code projects the states on free atoms' orbitals, made orthogonal by Löwdin's method, and our own script averages over energy, so counts and shares are approximate.", "A shell's centre is the mean energy of the middle 80% of its filled states, over all its element's atoms, and its marks are the means around their 10% and 90% points. Its count includes its share of the bonds, so a formally empty shell has one too.", "Energies are from the Fermi level, and states are counted down to −12 eV, or −17 for Hf 5d, Sb 5s and Sb 5p. A shell may have gaps between its marks, so its centre is a mean and needn't be a level. Weight in a distant band can pull a mark far out, and the centre too.", "Densities of states are of both spins, and are converged to about 5%, except beside narrow peaks and in dips. Those at the Fermi level are averaged over about 0.1 eV, so beside a steep edge they take in its tail.", "The rest of the states lies in shells that aren't named, such as most elements' outer s, or in no orbital, as between the atoms. Most metals' empty p shells aren't projected on, so their neighbours' counts and shares take in part of that weight.", "These states are calculated without spin–orbit coupling, which would split Hf 5d and Sb 5p."], "structure": {"cell": {"a": 7.676, "c": 3.614}, "sites": [["Hf", "3f", 0.3988, 0, 0], ["Hf", "3g", 0.7604, 0, 0.5], ["Ni", "1a", 0, 0, 0], ["Sb", "2d", "1/3", "2/3", 0.5]], "relaxed_in": "r²SCAN", "starting_structure": "a calculated one from the Materials Project"}, "values": {"filled_shells": {"Hf 5d": {"electrons_per_atom": 3.2, "centre_eV": -1.98, "lower_mark_eV": -5.2, "upper_mark_eV": -0.4}, "Ni 3d": {"electrons_per_atom": 8.7, "centre_eV": -2.72, "lower_mark_eV": -3.2, "upper_mark_eV": -1.3}, "Sb 5s": {"electrons_per_atom": 1.4, "centre_eV": -10.61, "lower_mark_eV": -11.5, "upper_mark_eV": -7.4}, "Sb 5p": {"electrons_per_atom": 3.6, "centre_eV": -3.97, "lower_mark_eV": -5.9, "upper_mark_eV": -1.6}}, "states_at_the_fermi_level_per_eV_per_atom": 0.54, "mean_states_per_eV_per_atom_in_ranges_from_the_fermi_level": {"−1.5 to 0 eV": 0.87, "−0.3 to 0 eV": 0.56, "0 to 0.3 eV": 0.53, "0 to 1.5 eV": 0.66}, "shares_at_the_fermi_level_percent": {"Hf 5d": 82, "Ni 3d": 8, "Sb 5p": 2, "the rest": 8}, "states_at_the_fermi_level_per_eV_per_atom_of_its_element": {"Hf 5d": 0.67, "Ni 3d": 0.38, "Sb 5s": 0.006, "Sb 5p": 0.051}}, "ground_state": {"method": "r²SCAN", "program": "our DFT code", "energy_above_hull_meV_per_atom": 0, "magnetic_order": "none"}, "notes_on_the_results": {"notes": ["Within 1.5 eV of the Fermi level the density of states, per eV and atom and averaged over about 0.1 eV, is highest (1.55) at −0.70 eV. It stays above half of that from −1.08 to −0.48 eV. Within 1.5 eV of the Fermi level it is lowest (0.48) at +0.45 eV."]}, "run_times": {"this_property": ["Our DFT code, r²SCAN single point with density of states (9 atoms, 360 k-points, 1,800-point k-mesh for the density of states): 41 s on 16 vCPUs (AMD EPYC)."]}}